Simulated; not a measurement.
{"formula": "CdGeAsP", "space_group": "I2_12_12_1", "property": "point defect", "of": {"defect": "In on Cd's site"}, "method": {"name": "r²SCAN supercell at one k-point, searched from several starting structures in PBEsol, corrected for its size, and set against HSE06's band edges", "program": "VASP 6.6.1, with our DFT code for the band edges and the permittivity, and pydefect 0.10.1 for the correction"}, "notes": ["Charges from +1 to −3 were calculated, in a supercell of 48 atoms whose images lie 10.8 Å apart. There, at one mean-value k-point, away from Γ, VASP relaxed 23 defect structures with PBEsol, and then, with r²SCAN, the best at each charge that the defect held. A relaxation stops, often at its first step in the second functional, once it is predicted to gain under 4 meV more in the first or 8 meV in the second, and that gain is counted. One that runs out of steps may have up to 50 meV left. The size correction (after Kumagai and Oba) uses a static permittivity of 14.8 to 14.9 by axis.", "Only the nearest neighbours are listed, so longer bonds may be left out."], "caution": "Some of these results are doubtful; see the notes after them.", "structure": {"cell": {"a": 5.821, "b": 5.907, "c": 11.077}, "sites": [["Cd", "4c", 0, 0.25, 0.1162], ["Ge", "4c", 0, 0.25, 0.622], ["As", "4a", 0.2748, 0, 0.25], ["P", "4b", 0.25, 0.5369, 0]], "relaxed_in": "r²SCAN", "starting_structure": "a calculated one from the Materials Project"}, "values": {"host_band_gap_eV": 1.05, "stable_charges": [1, 0], "transition_levels": [{"charges": "+1/0", "above_valence_band_eV": 1.05, "below_conduction_band_eV": 0.0, "kind": "shallow donor"}], "formation_energy_with_fermi_level_at_valence_band_top_eV": {"+1": -0.32, "0": 0.72}, "formation_energy_with_fermi_level_in_mid_gap_eV": 0.2, "growth_for_these_energies": {"favours_the_defect": "most", "chemical_potentials_from_elements_at_0_K_eV": {"In": -0.66, "Cd": -0.36}, "in_equilibrium_with": ["the phases into which the crystal would decompose, in its place", "solid CdGeAs₂ from the Materials Project", "solid GeAs from the Materials Project", "solid InAs from the Materials Project"]}}, "ground_state": {"method": "r²SCAN", "program": "our DFT code", "energy_above_hull_meV_per_atom": 6, "magnetic_order": "none"}, "notes_on_the_results": {"notes": ["Aligned by the mean electrostatic potential, HSE06's valence-band top lies 0.21 eV below r²SCAN's, and its conduction-band bottom 0.17 eV above r²SCAN's, whose gap is 0.67 eV with the supercell's settings. Unless it is said below, a deep level stays put while those edges move, so its depth changes by that edge's shift.", "The level (+1/0) is shallow: no deeper state of its electron was found by a search that began in PBEsol, and a hydrogen-like model with a calculated band mass of 0.083 free-electron masses binds it by under 0.01 eV.", "At a charge of +1, it has 2 P at 2.59 Å and 2 As at 2.62 Å, where Cd had 2 P at 2.58 Å and 2 As at 2.63 Å.", "These energies put the crystal 6 meV per atom above its competing phases of other formulas, which is within the functional's error, so it is taken as level with them, which narrows the chemical potentials' range or fixes them.", "With the Fermi level at the valence-band top, the formation energy is 2.80 eV at a charge of −1, 5.11 eV at −2 and 6.69 eV at −3. By these runs those charges are never stable, and in a larger cell the defect may not keep them.", "With the Fermi level less than 0.32 eV above the valence-band top its energy is below zero, so it would form until it had pushed the Fermi level back.", "The remaining notes are on the crystal's structure and ground state.", "At its size, the gap in r²SCAN is typically 20 to 40% too narrow, by our tests, and can be under half the real one."], "on_the_method": {"known_error": "Twenty donors' levels were 0.15 eV from measured ones on average, but the seven deeper than 0.1 eV were 0.4 off and the worst 1.4; formation energies were 0.5 eV off for Schottky and Frenkel pairs, nearly all in halides, and a like calculation of neutral oxygen vacancies was 0.8 eV off."}}, "run_times": {"this_property": ["Our DFT code, r²SCAN single point (8 atoms, 48 k-points): 10 s on 4 vCPUs (Intel Xeon Platinum 8259CL).", "Our DFT code, HSE06 single point with band energies (8 atoms, 75 k-points, bands at 3 k-points): 67 s on 16 vCPUs (AMD EPYC).", "Our DFT code, r²SCAN single point with band energies (8 atoms, 5×5×5 k-mesh, bands at 4 k-points): 13 s on 4 vCPUs (Intel Xeon).", "Our DFT code, r²SCAN DFPT Γ-point phonons, permittivity and Born charges with their ground state (8 atoms, 200 k-points, further k-points of its own for the field's response): 2.5 min on 16 vCPUs (AMD EPYC).", "pydefect, finite-size charge corrections, 24 runs: 2 to 3 s each on 4 vCPUs, summing to 50 s.", "Its runs, timed or not, include those on the perfect crystal, and any on an element, but not those behind its hull of competing phases."]}}